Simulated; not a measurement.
{"material": "CuTe on ZnO(000-1)", "family": "contacts to zinc oxide and gallium oxide", "design": {"semiconductor": "ZnO", "face": "(000-1)", "contact": "CuTe"}, "name": "CuTe on ZnO(000-1)", "semiconductor": "ZnO", "semiconductor_face": "(000-1)", "contact": "CuTe", "contact_structure": "relaxed from COD 1526237", "contact_space_group": "Pmmn", "spin": "none, so any magnetic order is left out", "terminating_element": null, "segregated_element": null, "method": "Periodic cells of alternating semiconductor and contact, each with two interfaces and its own orientation of the contact, which takes the strain. The learned potential PET-MAD chose each cell's endings and arrangement. Our DFT code then relaxed all but the semiconductor's middle in r²SCAN (with that build's own PAW datasets, at 540 eV). That build's own runs of the bulk crystals set its energies and levels against tables of the crystals' lattices, energies of formation and HSE06 band edges. Those tables and the comparison with measurements were made beforehand, with older builds of our DFT code. The potential searched each cell twice, on slabs with 6 and with 12 Å of the contact, and the first structure was kept unless the second was over 0.02 J/m² lower by that potential. A barrier joins r²SCAN's Fermi level to the bulk's HSE06 band edges through the electrostatic potential in that middle, with spin–orbit coupling in the valence edge. It is the named face's, and the interface energy is the mean of that face's and the opposite one's. The interface energy is against the bulk semiconductor and the strained contact, whose strain energy is the learned potential's, at the chemical potentials given, which are in the middle of any range that is left free, and against the pure element for any added atoms. That with no reservoir has each cell at the potentials that favour it least, of those that the two crystals allow. A relaxation has settled once its forces are under 0.12 eV/Å and the next step promises under 0.03 eV, or once they are under 0.35 eV/Å and two steps have gained under 0.03 eV.", "check_against_measurements": {"summary": "This method failed its comparison with measurements on such contacts. Against published electron barriers of 28 contacts on ZnO and β-Ga₂O₃, it was 0.57 eV off (root mean square), and 0.28 eV too low on average. The difference between two contacts was 0.75 eV off, which is worse than the 0.25 eV of predicting none, as it makes barriers vary with the metal far more than measured ones do. Compounds and interface energies are unchecked. That comparison came before the search was made to favour stoichiometric faces, and a rerun of most of its cases was still worse than predicting none. The calculated gaps of ZnO and β-Ga₂O₃ are only 2.50 and 4.19 eV, against a measured 3.35 (as quoted in Allen's thesis, University of Canterbury, 2008) and 4.88 (as quoted by Mock et al., Physical Review B 96, 245205, 2017), so hole barriers are probably too low. So these values are this method's, and aren't known to be a real contact's.", "properties": {}}, "notes": ["on this polar face the barrier is rough, as the potential's slope in the semiconductor's middle is followed in a straight line to the face", "every interface is clean and at 0 K; the search lets the outer 3 to 4 Å of each crystal mix, which for a reactive metal can take up most or all of the contact, as that may be only 11 Å thick", "the search is short and can miss the lowest arrangement, and the barriers have no image lowering or band bending", "the k-mesh is shifted to leave out the zone's centre, so states at a band's very edge aren't sampled; a negative barrier means that the Fermi level lies in the band, and its size is rough", "VASP supplied the band edges' small steps from the k-mesh to the true extrema, and the spin–orbit shift", "in choosing the cells, any more or less O than a stoichiometric face has was priced at whichever end of the semiconductor's range of chemical potentials favours it least", "the search could add or remove outer atoms, so the element that meets the contact needn't be the one that usually ends this face"], "caution": "Some of these results are doubtful; see the notes after them.", "electron_barrier_eV": 0.69, "hole_barrier_eV": 1.81, "hse06_band_gap_eV": 2.5, "interface_energy_J_per_m2": 0.81, "interface_energy_with_no_reservoir_J_per_m2": 0.82, "values_are": "means over the cells", "cells_without_a_result": 0, "barrier_standard_error_eV": 0.22, "barrier_standard_error_is": "from these cells' scatter", "chemical_potentials_against_the_elements_eV": {"Zn": -1.64, "O": -1.64, "Cu": -0.08, "Te": -0.08}, "cells": [{"contact_face": "(001)", "contact_strains_percent": [0.0, -6.8], "area_angstrom2": 72.7, "formula": "Cu21O72Te24Zn72", "electron_barrier_eV": 0.47, "hole_barrier_eV": 2.03, "interface_energy_J_per_m2": 0.75, "rough_electron_barrier_at_the_opposite_face_eV": -0.54, "k_mesh": [4, 2, 1], "largest_force_eV_per_angstrom": 0.053, "relaxation_settled": true, "thickest_mixed_layer_angstrom": 0.0, "contact_atoms": 45, "contact_atoms_over_3.6_angstrom_from_the_semiconductors": 31, "structure_from_the_learned_potential": {"lattice_angstrom": [[6.478, -0.0, 0.0], [0.0, 11.219, 0.0], [-2.165, -5.484, 39.302]], "species": ["Te", "Te", "Te", "Te", "Te", "Te", "Zn", "Zn", "Zn", "Zn", "Zn", "Zn", "Zn", "O", "O", "Zn", "O", "O", "O", "O", "O", "O", "Zn", "Zn", "Zn", "Zn", "Zn", "Zn", "Zn", "Zn", "O", "O", "O", "O", "O", "O", "O", "O", "Zn", "Zn", "Zn", "Zn", "Zn", "Zn", "Zn", "Zn", "O", "O", "O", "O", "O", "O", "O", "O", "Zn", "Zn", "Zn", "Zn", "Zn", "Zn", "Zn", "Zn", "O", "O", "O", "O", "O", "O", "O", "O", "Zn", "Zn", "Zn", "Zn", "Zn", "Zn", "Zn", "Zn", "O", "O", "O", "O", "O", "O", "O", "O", "Zn", "Zn", "Zn", "Zn", "Zn", "Zn", "Zn", "Zn", "O", "O", "O", "O", "O", "O", "O", "O", "Zn", "Zn", "Zn", "Zn", "Zn", "Zn", "Zn", "Zn", "O", "O", "O", "O", "O", "O", "O", "O", "Zn", "Zn", "Zn", "Zn", "Zn", "Zn", "Zn", "Zn", "O", "O", "O", "O", "O", "O", "O", "O", "Zn", "Zn", "Zn", "Zn", "Zn", "Zn", "Zn", "Zn", "O", "O", "O", "O", "O", "O", "O", "O", "Cu", "Cu", "Cu", "Cu", "Cu", "Cu", "Cu", "Cu", "Te", "Te", "Te", "Cu", "Te", "Te", "Te", "Te", "Te", "Te", "Te", "Te", "Te", "Cu", "Cu", "Cu", "Cu", "Cu", "Cu", "Cu", "Cu", "Cu", "Cu", "Cu", "Cu", "Te", "Te", "Te", "Te", "Te", "Te"], "cartesian_positions_angstrom": [[0.435, 10.797, -13.414], [4.52, 8.914, -13.468], [3.413, 0.423, -13.388], [1.46, 7.954, -13.399], [3.146, 5.413, -13.396], [1.622, 3.055, -13.376], [4.816, 8.484, -10.851], [0.071, 11.187, -10.812], [3.258, 5.599, -10.803], [3.248, 0.042, -10.789], [1.599, 8.397, -10.805], [1.627, 2.813, -10.795], [0.005, 5.657, -10.388], [3.186, 9.392, -10.152], [4.932, 0.894, -10.113], [4.859, 2.78, -10.376], [6.458, 9.321, -10.132], [1.634, 0.97, -10.11], [4.841, 6.608, -10.156], [0.006, 3.761, -10.088], [1.665, 6.538, -10.074], [3.241, 3.747, -10.08], [3.222, 9.369, -8.161], [-0.004, 9.347, -8.15], [1.626, 0.936, -8.127], [4.88, 0.884, -8.091], [4.83, 6.594, -8.116], [1.653, 6.577, -8.069], [3.22, 3.754, -8.07], [0.021, 3.739, -8.036], [4.86, 2.789, -7.548], [-0.01, 5.638, -7.555], [3.242, 11.224, -7.517], [1.617, 8.438, -7.512], [0.025, 11.207, -7.509], [4.842, 8.445, -7.528], [1.624, 2.8, -7.491], [3.255, 5.618, -7.498], [-0.004, 5.624, -5.531], [1.618, 8.427, -5.52], [0.007, -0.006, -5.519], [1.621, 2.799, -5.494], [3.244, 5.616, -5.498], [4.854, 8.429, -5.532], [3.239, -0.002, -5.524], [4.858, 2.798, -5.528], [4.862, 6.558, -4.921], [6.474, 9.349, -4.913], [4.862, 0.936, -4.922], [6.472, 3.751, -4.932], [1.617, 6.549, -4.924], [3.237, 9.354, -4.913], [1.623, 0.932, -4.911], [3.246, 3.741, -4.92], [4.858, 6.545, -2.929], [6.478, 9.35, -2.929], [4.858, 0.935, -2.929], [6.478, 3.74, -2.929], [1.619, 6.545, -2.929], [3.239, 9.35, -2.929], [1.619, 0.935, -2.929], [3.239, 3.74, -2.929], [0.0, 5.61, -2.296], [1.619, 8.415, -2.296], [0.0, 0.0, -2.296], [1.619, 2.805, -2.296], [3.239, 5.61, -2.296], [4.858, 8.415, -2.296], [3.239, -0.0, -2.296], [4.858, 2.805, -2.296], [0.0, 5.61, -0.316], [1.619, 8.415, -0.316], [0.0, 0.0, -0.316], [1.619, 2.805, -0.316], [3.239, 5.61, -0.316], [4.858, 8.415, -0.316], [3.239, -0.0, -0.316], [4.858, 2.805, -0.316], [4.858, 6.545, 0.316], [6.478, 9.35, 0.316], [4.858, 0.935, 0.316], [6.478, 3.74, 0.316], [1.619, 6.545, 0.316], [3.239, 9.35, 0.316], [1.619, 0.935, 0.316], [3.239, 3.74, 0.316], [4.858, 6.545, 2.296], [6.478, 9.35, 2.296], [4.858, 0.935, 2.296], [6.478, 3.74, 2.296], [1.619, 6.545, 2.296], [3.239, 9.35, 2.296], [1.619, 0.935, 2.296], [3.239, 3.74, 2.296], [0.0, 5.61, 2.929], [1.619, 8.415, 2.929], [0.0, 0.0, 2.929], [1.619, 2.805, 2.929], [3.239, 5.61, 2.929], [4.858, 8.415, 2.929], [3.239, -0.0, 2.929], [4.858, 2.805, 2.929], [-0.002, 5.609, 4.909], [1.618, 8.402, 4.906], [-0.004, -0.01, 4.905], [1.618, 2.806, 4.907], [3.232, 5.608, 4.902], [4.852, 8.405, 4.909], [3.238, -0.01, 4.901], [4.856, 2.803, 4.904], [4.851, 6.535, 5.544], [6.476, 9.338, 5.529], [4.854, 0.933, 5.526], [6.474, 3.74, 5.536], [1.618, 6.537, 5.557], [3.234, 9.342, 5.537], [1.618, 0.931, 5.514], [3.239, 3.742, 5.538], [1.623, 0.925, 7.482], [4.849, 0.932, 7.497], [4.833, 6.517, 7.518], [6.467, 3.739, 7.51], [3.248, 3.754, 7.51], [0.005, 9.319, 7.502], [3.223, 9.341, 7.512], [1.624, 6.528, 7.536], [6.476, 11.206, 8.088], [1.623, 2.802, 8.095], [4.849, 8.396, 8.118], [3.234, 11.215, 8.134], [4.853, 2.799, 8.148], [1.618, 8.398, 8.17], [-0.012, 5.608, 8.158], [3.231, 5.598, 8.223], [1.648, 2.799, 10.047], [6.481, 11.193, 10.045], [4.844, 8.382, 10.073], [3.232, 0.0, 10.111], [4.848, 2.789, 10.124], [-0.023, 5.625, 10.124], [1.622, 8.383, 10.156], [3.218, 5.581, 10.224], [-0.009, 9.344, 10.678], [3.237, 9.357, 10.703], [1.606, 0.935, 10.669], [0.014, 3.714, 10.66], [4.867, 0.907, 10.701], [3.234, 3.696, 10.79], [1.594, 6.529, 10.818], [4.846, 6.538, 10.802], [6.156, 9.223, 12.548], [1.306, 1.114, 12.527], [3.56, 9.27, 12.568], [0.369, 3.946, 12.473], [5.217, 0.828, 12.565], [3.201, 3.233, 12.669], [1.265, 6.399, 12.726], [4.841, 6.85, 12.702], [1.626, 8.547, 14.123], [3.247, 1.263, 14.245], [3.851, 5.12, 14.361], [5.297, 3.032, 14.311], [4.854, 8.589, 14.56], [0.667, 4.901, 14.683], [6.545, 0.861, 14.671], [2.047, 10.442, 18.058], [2.067, 6.726, 18.06], [2.023, 2.963, 18.044], [5.282, 10.449, 18.085], [5.306, 6.71, 18.076], [5.258, 2.974, 18.056], [2.047, 1.097, 19.826], [2.047, 8.583, 19.844], [2.048, 4.84, 19.816], [5.279, 1.107, 19.844], [5.291, 8.577, 19.854], [5.283, 4.837, 19.84], [6.909, 10.454, 20.26], [6.913, 6.706, 20.258], [6.912, 2.973, 20.237], [3.662, 10.452, 20.267], [3.661, 6.712, 20.254], [3.652, 2.97, 20.245], [6.896, 1.116, 22.02], [6.922, 8.581, 22.029], [6.89, 4.832, 22.025], [3.653, 1.113, 22.035], [3.685, 8.58, 22.036], [3.647, 4.837, 22.016]]}, "structure_relaxed_in_r2scan": {"lattice_angstrom": [[6.478, 0.0, 0.0], [0.0, 11.219, 0.0], [-2.008, -5.174, 39.426]], "species": ["Te", "Te", "Te", "Te", "Te", "Te", "Zn", "Zn", "Zn", "Zn", "Zn", "Zn", "Zn", "O", "O", "Zn", "O", "O", "O", "O", "O", "O", "Zn", "Zn", "Zn", "Zn", "Zn", "Zn", "Zn", "Zn", "O", "O", "O", "O", "O", "O", "O", "O", "Zn", "Zn", "Zn", "Zn", "Zn", "Zn", "Zn", "Zn", "O", "O", "O", "O", "O", "O", "O", "O", "Zn", "Zn", "Zn", "Zn", "Zn", "Zn", "Zn", "Zn", "O", "O", "O", "O", "O", "O", "O", "O", "Zn", "Zn", "Zn", "Zn", "Zn", "Zn", "Zn", "Zn", "O", "O", "O", "O", "O", "O", "O", "O", "Zn", "Zn", "Zn", "Zn", "Zn", "Zn", "Zn", "Zn", "O", "O", "O", "O", "O", "O", "O", "O", "Zn", "Zn", "Zn", "Zn", "Zn", "Zn", "Zn", "Zn", "O", "O", "O", "O", "O", "O", "O", "O", "Zn", "Zn", "Zn", "Zn", "Zn", "Zn", "Zn", "Zn", "O", "O", "O", "O", "O", "O", "O", "O", "Zn", "Zn", "Zn", "Zn", "Zn", "Zn", "Zn", "Zn", "O", "O", "O", "O", "O", "O", "O", "O", "Cu", "Cu", "Cu", "Cu", "Cu", "Cu", "Cu", "Cu", "Te", "Te", "Te", "Cu", "Te", "Te", "Te", "Te", "Te", "Te", "Te", "Te", "Te", "Cu", "Cu", "Cu", "Cu", "Cu", "Cu", "Cu", "Cu", "Cu", "Cu", "Cu", "Cu", "Te", "Te", "Te", "Te", "Te", "Te"], "cartesian_positions_angstrom": [[0.414, 10.717, -13.441], [4.516, 9.038, -13.459], [3.441, 0.688, -13.379], [1.47, 7.864, -13.386], [3.201, 5.416, -13.406], [1.613, 3.055, -13.398], [4.821, 8.503, -10.898], [0.076, 11.166, -10.868], [3.262, 5.593, -10.824], [3.235, 0.04, -10.851], [1.609, 8.392, -10.836], [1.613, 2.805, -10.815], [0.009, 5.676, -10.47], [3.183, 9.4, -10.147], [4.937, 0.872, -10.116], [4.842, 2.745, -10.479], [6.469, 9.309, -10.12], [1.622, 0.967, -10.11], [4.842, 6.612, -10.163], [-0.025, 3.768, -10.128], [1.675, 6.518, -10.063], [3.237, 3.73, -10.09], [3.22, 9.37, -8.184], [-0.002, 9.34, -8.166], [1.623, 0.929, -8.15], [4.884, 0.875, -8.128], [4.831, 6.594, -8.154], [1.653, 6.567, -8.087], [3.223, 3.745, -8.103], [0.008, 3.738, -8.099], [4.859, 2.782, -7.543], [-0.014, 5.629, -7.549], [3.242, 11.226, -7.508], [1.621, 8.429, -7.499], [0.026, 11.2, -7.495], [4.837, 8.44, -7.516], [1.613, 2.804, -7.5], [3.261, 5.61, -7.494], [-0.006, 5.621, -5.547], [1.62, 8.425, -5.526], [0.007, -0.006, -5.524], [1.617, 2.803, -5.516], [3.247, 5.614, -5.511], [4.853, 8.428, -5.54], [3.24, 0.001, -5.533], [4.859, 2.797, -5.545], [4.864, 6.556, -4.91], [6.474, 9.347, -4.903], [4.863, 0.936, -4.911], [6.471, 3.749, -4.921], [1.617, 6.544, -4.916], [3.238, 9.355, -4.903], [1.623, 0.937, -4.904], [3.245, 3.737, -4.913], [4.858, 6.545, -2.929], [6.478, 9.35, -2.929], [4.858, 0.935, -2.929], [6.478, 3.74, -2.929], [1.619, 6.545, -2.929], [3.239, 9.35, -2.929], [1.619, 0.935, -2.929], [3.239, 3.74, -2.929], [0.0, 5.61, -2.296], [1.619, 8.415, -2.296], [0.0, 0.0, -2.296], [1.619, 2.805, -2.296], [3.239, 5.61, -2.296], [4.858, 8.415, -2.296], [3.239, 0.0, -2.296], [4.858, 2.805, -2.296], [0.0, 5.61, -0.316], [1.619, 8.415, -0.316], [0.0, 0.0, -0.316], [1.619, 2.805, -0.316], [3.239, 5.61, -0.316], [4.858, 8.415, -0.316], [3.239, 0.0, -0.316], [4.858, 2.805, -0.316], [4.858, 6.545, 0.316], [6.478, 9.35, 0.316], [4.858, 0.935, 0.316], [6.478, 3.74, 0.316], [1.619, 6.545, 0.316], [3.239, 9.35, 0.316], [1.619, 0.935, 0.316], [3.239, 3.74, 0.316], [4.858, 6.545, 2.296], [6.478, 9.35, 2.296], [4.858, 0.935, 2.296], [6.478, 3.74, 2.296], [1.619, 6.545, 2.296], [3.239, 9.35, 2.296], [1.619, 0.935, 2.296], [3.239, 3.74, 2.296], [0.0, 5.61, 2.929], [1.619, 8.415, 2.929], [0.0, 0.0, 2.929], [1.619, 2.805, 2.929], [3.239, 5.61, 2.929], [4.858, 8.415, 2.929], [3.239, 0.0, 2.929], [4.858, 2.805, 2.929], [0.001, 5.615, 4.913], [1.622, 8.404, 4.908], [-0.007, -0.006, 4.909], [1.618, 2.815, 4.911], [3.235, 5.612, 4.907], [4.855, 8.41, 4.913], [3.236, -0.005, 4.903], [4.855, 2.81, 4.906], [4.854, 6.539, 5.536], [6.481, 9.34, 5.519], [4.851, 0.939, 5.514], [6.472, 3.745, 5.53], [1.621, 6.54, 5.553], [3.234, 9.347, 5.528], [1.616, 0.938, 5.499], [3.24, 3.747, 5.535], [1.615, 0.936, 7.47], [4.836, 0.942, 7.49], [4.841, 6.524, 7.518], [6.459, 3.748, 7.512], [3.249, 3.76, 7.517], [0.02, 9.32, 7.5], [3.223, 9.349, 7.51], [1.632, 6.531, 7.542], [6.467, 11.213, 8.051], [1.618, 2.809, 8.076], [4.854, 8.408, 8.089], [3.222, 11.224, 8.116], [4.852, 2.8, 8.146], [1.628, 8.399, 8.167], [-0.006, 5.613, 8.15], [3.242, 5.604, 8.21], [1.633, 2.812, 10.034], [6.458, 11.206, 10.01], [4.854, 8.409, 10.05], [3.192, 0.016, 10.104], [4.836, 2.789, 10.139], [-0.012, 5.638, 10.131], [1.65, 8.375, 10.174], [3.247, 5.594, 10.231], [0.014, 9.355, 10.62], [3.254, 9.376, 10.687], [1.565, 0.949, 10.645], [-0.002, 3.725, 10.655], [4.844, 0.9, 10.676], [3.221, 3.702, 10.752], [1.612, 6.518, 10.807], [4.866, 6.575, 10.77], [6.218, 9.285, 12.51], [1.183, 1.134, 12.514], [3.661, 9.36, 12.566], [0.426, 3.938, 12.464], [5.137, 0.703, 12.56], [3.092, 3.283, 12.669], [1.374, 6.318, 12.761], [4.916, 7.014, 12.671], [1.708, 8.538, 14.032], [3.134, 1.233, 14.164], [3.897, 5.214, 14.22], [5.202, 3.031, 14.222], [4.982, 8.736, 14.574], [0.75, 4.772, 14.714], [6.444, 0.859, 14.675], [2.049, 10.438, 18.238], [2.058, 6.711, 18.232], [2.051, 2.951, 18.228], [5.276, 10.444, 18.265], [5.293, 6.698, 18.24], [5.278, 2.962, 18.236], [2.05, 1.088, 19.994], [2.052, 8.572, 19.997], [2.048, 4.831, 19.977], [5.283, 1.099, 20.009], [5.285, 8.566, 20.006], [5.286, 4.828, 19.999], [6.907, 10.443, 20.403], [6.909, 6.697, 20.394], [6.912, 2.965, 20.391], [3.667, 10.442, 20.422], [3.666, 6.699, 20.399], [3.66, 2.96, 20.399], [6.908, 1.1, 22.153], [6.922, 8.567, 22.153], [6.908, 4.83, 22.157], [3.659, 1.099, 22.171], [3.666, 8.563, 22.169], [3.657, 4.829, 22.151]]}}, {"contact_face": "(100)", "contact_strains_percent": [6.8, 0.8], "area_angstrom2": 63.6, "formula": "Cu15O63Te15Zn63", "electron_barrier_eV": 0.92, "hole_barrier_eV": 1.58, "interface_energy_J_per_m2": 0.87, "rough_electron_barrier_at_the_opposite_face_eV": -0.45, "k_mesh": [4, 4, 1], "largest_force_eV_per_angstrom": 0.091, "relaxation_settled": true, "thickest_mixed_layer_angstrom": 0.0, "contact_atoms": 30, "contact_atoms_over_3.6_angstrom_from_the_semiconductors": 17, "structure_from_the_learned_potential": {"lattice_angstrom": [[6.478, 5.61, 0.0], [-8.097, 2.805, 0.0], [-0.354, 1.411, 35.189]], "species": ["Te", "Te", "Cu", "Cu", "Cu", "Cu", "Cu", "Te", "Te", "Te", "Te", "Te", "Zn", "Zn", "Zn", "Zn", "Zn", "Zn", "Zn", "O", "O", "O", "O", "O", "O", "O", "Zn", "Zn", "Zn", "Zn", "Zn", "Zn", "Zn", "O", "O", "O", "O", "O", "O", "O", "Zn", "Zn", "Zn", "Zn", "Zn", "Zn", "Zn", "O", "O", "O", "O", "O", "O", "O", "Zn", "Zn", "Zn", "Zn", "Zn", "Zn", "Zn", "O", "O", "O", "O", "O", "O", "O", "Zn", "Zn", "Zn", "Zn", "Zn", "Zn", "Zn", "O", "O", "O", "O", "O", "O", "O", "Zn", "Zn", "Zn", "Zn", "Zn", "Zn", "Zn", "O", "O", "O", "O", "O", "O", "O", "Zn", "Zn", "Zn", "Zn", "Zn", "Zn", "Zn", "O", "O", "O", "O", "O", "O", "O", "Zn", "Zn", "Zn", "Zn", "Zn", "Zn", "Zn", "O", "O", "O", "O", "O", "O", "O", "Zn", "Zn", "Zn", "Zn", "Zn", "Zn", "Zn", "O", "O", "O", "O", "O", "O", "O", "Cu", "Cu", "Cu", "Cu", "Te", "Te", "Te", "Te", "Cu", "Cu", "Cu", "Cu", "Te", "Te", "Cu", "Cu", "Te", "Te"], "cartesian_positions_angstrom": [[-0.314, 4.866, -16.331], [-3.661, 2.05, -16.378], [-1.044, 2.295, -16.015], [2.35, 4.959, -16.11], [4.177, 6.18, -14.7], [1.006, 3.077, -14.847], [-2.497, 2.888, -13.507], [2.588, 4.634, -13.308], [-0.396, 1.608, -13.134], [-3.027, 5.531, -13.375], [-4.988, 3.19, -13.386], [0.037, 6.166, -13.313], [-1.603, 2.788, -10.876], [-3.194, 5.597, -10.78], [-4.816, 2.827, -10.779], [-0.013, 5.677, -10.734], [3.198, 5.558, -10.703], [1.613, 2.827, -10.488], [-1.65, 8.473, -10.645], [-3.175, 3.723, -10.133], [-0.018, 3.791, -10.152], [-1.693, 0.926, -10.114], [3.28, 3.693, -10.067], [1.637, 6.576, -10.115], [-1.629, 6.61, -10.095], [-6.469, 3.742, -10.102], [-3.22, 3.736, -8.14], [-0.024, 3.764, -8.118], [1.626, 6.558, -8.112], [-1.625, 6.558, -8.096], [-1.64, 0.947, -8.108], [3.267, 3.736, -8.059], [-6.469, 3.728, -8.076], [1.606, 2.816, -7.547], [3.233, 5.611, -7.508], [6.465, 5.628, -7.52], [0.003, 5.627, -7.524], [-1.611, 2.807, -7.514], [-4.841, 2.816, -7.518], [-3.22, 5.595, -7.504], [-4.852, 2.809, -5.517], [-3.234, 5.605, -5.508], [-1.618, 2.807, -5.518], [0.001, 5.615, -5.522], [-0.003, 0.005, -5.517], [1.614, 2.81, -5.531], [3.236, 5.613, -5.509], [-6.476, 3.747, -4.927], [3.237, 3.738, -4.925], [-3.235, 3.739, -4.914], [-1.616, 6.551, -4.92], [-1.621, 0.939, -4.918], [0.001, 3.746, -4.922], [1.618, 6.55, -4.918], [-6.478, 3.74, -2.929], [3.239, 3.74, -2.929], [-3.239, 3.74, -2.929], [-1.619, 6.545, -2.929], [-1.619, 0.935, -2.929], [0.0, 3.74, -2.929], [1.619, 6.545, -2.929], [-4.858, 2.805, -2.296], [-3.239, 5.61, -2.296], [-1.619, 2.805, -2.296], [0.0, 5.61, -2.296], [0.0, 0.0, -2.296], [1.619, 2.805, -2.296], [3.239, 5.61, -2.296], [-4.858, 2.805, -0.316], [-3.239, 5.61, -0.316], [-1.619, 2.805, -0.316], [0.0, 5.61, -0.316], [0.0, 0.0, -0.316], [1.619, 2.805, -0.316], [3.239, 5.61, -0.316], [-6.478, 3.74, 0.316], [3.239, 3.74, 0.316], [-3.239, 3.74, 0.316], [-1.619, 6.545, 0.316], [-1.619, 0.935, 0.316], [0.0, 3.74, 0.316], [1.619, 6.545, 0.316], [-6.478, 3.74, 2.296], [3.239, 3.74, 2.296], [-3.239, 3.74, 2.296], [-1.619, 6.545, 2.296], [-1.619, 0.935, 2.296], [0.0, 3.74, 2.296], [1.619, 6.545, 2.296], [-4.858, 2.805, 2.929], [-3.239, 5.61, 2.929], [-1.619, 2.805, 2.929], [0.0, 5.61, 2.929], [0.0, 0.0, 2.929], [1.619, 2.805, 2.929], [3.239, 5.61, 2.929], [-4.862, 2.806, 4.914], [-3.248, 5.611, 4.909], [-1.621, 2.798, 4.904], [-0.008, 5.603, 4.911], [-0.003, 0.0, 4.903], [1.626, 2.804, 4.912], [3.243, 5.589, 4.916], [-6.487, 3.738, 5.533], [3.239, 3.727, 5.568], [-3.234, 3.741, 5.526], [-1.627, 6.547, 5.529], [-1.619, 0.934, 5.536], [-0.003, 3.731, 5.527], [1.62, 6.538, 5.501], [-3.217, 3.751, 7.499], [1.642, 6.528, 7.477], [-1.624, 0.932, 7.516], [-6.515, 3.746, 7.515], [0.008, 3.708, 7.505], [-1.637, 6.557, 7.503], [3.23, 3.707, 7.574], [-4.858, 2.812, 8.042], [-0.008, 5.606, 8.057], [-1.622, 2.804, 8.166], [3.247, 5.602, 8.103], [-3.209, 5.595, 8.184], [1.599, 2.786, 8.176], [6.457, 5.599, 8.19], [-4.937, 2.777, 9.985], [-1.584, 2.791, 10.14], [0.072, 5.55, 10.0], [3.252, 5.557, 10.115], [-3.269, 5.647, 10.177], [6.422, 5.669, 10.178], [1.648, 2.785, 10.225], [3.244, 3.731, 10.653], [1.63, 6.544, 10.566], [-0.006, 3.754, 10.751], [-1.547, 6.519, 10.797], [-3.294, 3.719, 10.74], [-1.668, 0.956, 10.807], [-6.488, 3.694, 10.728], [0.079, 4.166, 12.684], [-2.17, 1.374, 12.694], [-6.195, 3.091, 12.655], [1.659, 6.562, 12.598], [-3.657, 3.496, 12.818], [-1.034, 6.474, 12.853], [3.204, 4.812, 13.781], [0.19, 1.859, 13.926], [1.086, 4.005, 14.996], [-1.945, 1.005, 15.16], [-0.871, 2.985, 16.291], [2.354, 5.831, 16.13], [-0.558, 5.661, 16.049], [-3.607, 2.837, 16.008], [-2.279, 1.44, 17.893], [0.967, 4.252, 17.775], [3.524, 4.546, 18.075], [0.24, 1.827, 18.351]]}, "structure_relaxed_in_r2scan": {"lattice_angstrom": [[6.478, 5.61, 0.0], [-8.097, 2.805, 0.0], [-0.509, 1.262, 35.233]], "species": ["Te", "Te", "Cu", "Cu", "Cu", "Cu", "Cu", "Te", "Te", "Te", "Te", "Te", "Zn", "Zn", "Zn", "Zn", "Zn", "Zn", "Zn", "O", "O", "O", "O", "O", "O", "O", "Zn", "Zn", "Zn", "Zn", "Zn", "Zn", "Zn", "O", "O", "O", "O", "O", "O", "O", "Zn", "Zn", "Zn", "Zn", "Zn", "Zn", "Zn", "O", "O", "O", "O", "O", "O", "O", "Zn", "Zn", "Zn", "Zn", "Zn", "Zn", "Zn", "O", "O", "O", "O", "O", "O", "O", "Zn", "Zn", "Zn", "Zn", "Zn", "Zn", "Zn", "O", "O", "O", "O", "O", "O", "O", "Zn", "Zn", "Zn", "Zn", "Zn", "Zn", "Zn", "O", "O", "O", "O", "O", "O", "O", "Zn", "Zn", "Zn", "Zn", "Zn", "Zn", "Zn", "O", "O", "O", "O", "O", "O", "O", "Zn", "Zn", "Zn", "Zn", "Zn", "Zn", "Zn", "O", "O", "O", "O", "O", "O", "O", "Zn", "Zn", "Zn", "Zn", "Zn", "Zn", "Zn", "O", "O", "O", "O", "O", "O", "O", "Cu", "Cu", "Cu", "Cu", "Te", "Te", "Te", "Te", "Cu", "Cu", "Cu", "Cu", "Te", "Te", "Cu", "Cu", "Te", "Te"], "cartesian_positions_angstrom": [[-0.222, 4.887, -16.308], [-3.662, 2.073, -16.406], [-1.143, 2.375, -15.957], [2.46, 4.993, -16.125], [4.222, 6.158, -14.702], [1.118, 2.903, -15.129], [-2.507, 2.832, -13.544], [2.627, 4.622, -13.344], [-0.35, 1.667, -13.126], [-3.064, 5.48, -13.379], [-4.986, 3.146, -13.382], [0.09, 6.098, -13.308], [-1.626, 2.782, -10.897], [-3.212, 5.598, -10.793], [-4.823, 2.818, -10.77], [-0.027, 5.674, -10.738], [3.185, 5.551, -10.775], [1.589, 2.822, -10.554], [-1.667, 8.481, -10.711], [-3.186, 3.721, -10.123], [-0.04, 3.782, -10.142], [-1.715, 0.918, -10.123], [3.251, 3.687, -10.077], [1.631, 6.562, -10.103], [-1.646, 6.621, -10.106], [-6.482, 3.739, -10.11], [-3.227, 3.735, -8.147], [-0.034, 3.759, -8.133], [1.623, 6.551, -8.122], [-1.636, 6.564, -8.121], [-1.652, 0.942, -8.139], [3.254, 3.736, -8.089], [-6.482, 3.73, -8.102], [1.598, 2.814, -7.536], [3.226, 5.604, -7.496], [6.456, 5.629, -7.514], [-0.011, 5.626, -7.523], [-1.621, 2.801, -7.506], [-4.854, 2.814, -7.514], [-3.23, 5.597, -7.503], [-4.857, 2.81, -5.525], [-3.237, 5.606, -5.518], [-1.621, 2.806, -5.523], [-0.004, 5.616, -5.531], [-0.007, 0.006, -5.525], [1.611, 2.81, -5.537], [3.234, 5.611, -5.513], [-6.48, 3.746, -4.921], [3.234, 3.736, -4.918], [-3.239, 3.738, -4.91], [-1.621, 6.551, -4.915], [-1.624, 0.938, -4.91], [-0.002, 3.747, -4.917], [1.613, 6.55, -4.914], [-6.478, 3.74, -2.929], [3.239, 3.74, -2.929], [-3.239, 3.74, -2.929], [-1.619, 6.545, -2.929], [-1.619, 0.935, -2.929], [0.0, 3.74, -2.929], [1.619, 6.545, -2.929], [-4.858, 2.805, -2.296], [-3.239, 5.61, -2.296], [-1.619, 2.805, -2.296], [0.0, 5.61, -2.296], [0.0, 0.0, -2.296], [1.619, 2.805, -2.296], [3.239, 5.61, -2.296], [-4.858, 2.805, -0.316], [-3.239, 5.61, -0.316], [-1.619, 2.805, -0.316], [0.0, 5.61, -0.316], [0.0, 0.0, -0.316], [1.619, 2.805, -0.316], [3.239, 5.61, -0.316], [-6.478, 3.74, 0.316], [3.239, 3.74, 0.316], [-3.239, 3.74, 0.316], [-1.619, 6.545, 0.316], [-1.619, 0.935, 0.316], [0.0, 3.74, 0.316], [1.619, 6.545, 0.316], [-6.478, 3.74, 2.296], [3.239, 3.74, 2.296], [-3.239, 3.74, 2.296], [-1.619, 6.545, 2.296], [-1.619, 0.935, 2.296], [0.0, 3.74, 2.296], [1.619, 6.545, 2.296], [-4.858, 2.805, 2.929], [-3.239, 5.61, 2.929], [-1.619, 2.805, 2.929], [0.0, 5.61, 2.929], [0.0, 0.0, 2.929], [1.619, 2.805, 2.929], [3.239, 5.61, 2.929], [-4.862, 2.807, 4.917], [-3.248, 5.614, 4.911], [-1.62, 2.798, 4.906], [-0.006, 5.605, 4.915], [-0.003, 0.003, 4.905], [1.628, 2.806, 4.918], [3.245, 5.588, 4.922], [-6.487, 3.738, 5.53], [3.24, 3.726, 5.571], [-3.233, 3.742, 5.52], [-1.627, 6.549, 5.523], [-1.618, 0.934, 5.535], [-0.002, 3.731, 5.523], [1.622, 6.539, 5.498], [-3.22, 3.755, 7.495], [1.647, 6.53, 7.478], [-1.622, 0.933, 7.519], [-6.517, 3.747, 7.515], [0.005, 3.709, 7.504], [-1.639, 6.558, 7.498], [3.236, 3.706, 7.586], [-4.859, 2.814, 8.037], [-0.007, 5.608, 8.046], [-1.628, 2.806, 8.161], [3.25, 5.603, 8.101], [-3.202, 5.592, 8.191], [1.596, 2.786, 8.167], [6.458, 5.596, 8.19], [-4.941, 2.78, 9.979], [-1.601, 2.795, 10.135], [0.077, 5.564, 9.984], [3.259, 5.562, 10.122], [-3.256, 5.649, 10.188], [6.422, 5.672, 10.18], [1.643, 2.791, 10.218], [3.245, 3.729, 10.632], [1.636, 6.546, 10.558], [-0.016, 3.762, 10.725], [-1.532, 6.528, 10.818], [-3.308, 3.72, 10.768], [-1.664, 0.965, 10.799], [-6.492, 3.702, 10.718], [0.017, 4.15, 12.652], [-2.151, 1.39, 12.702], [-6.198, 3.12, 12.649], [1.661, 6.59, 12.604], [-3.667, 3.506, 12.845], [-1.006, 6.486, 12.866], [3.217, 4.836, 13.785], [0.191, 1.873, 13.957], [1.051, 4.091, 14.944], [-1.924, 0.982, 15.21], [-0.896, 2.971, 16.303], [2.383, 5.833, 16.13], [-0.672, 5.614, 16.101], [-3.613, 2.816, 16.019], [-2.23, 1.435, 17.958], [1.083, 4.243, 17.585], [3.597, 4.55, 18.074], [0.256, 1.93, 18.458]]}}], "notes_on_the_results": {"notes": ["in cell 2 part of the thin contact has sheared or left its crystal's sites, and the interface energy includes what that gained", "the learned potential has this contact's own cell up to 4% from r²SCAN's, so its choice of cells, and the strain energy that the interface energy rests on, are less sure"]}, "run_times": ["structure search with the learned potential PET-MAD, 2 runs (163 to 188 atoms): 627 to 943 s each on 16 vCPUs (AMD EPYC).", "structure search with the learned potential PET-MAD, 2 runs (156 to 189 atoms): 676 to 777 s each on 16 vCPUs (Intel Xeon).", "r²SCAN relaxation of a contact's cell in our DFT code (189 atoms): 546 s on 32 vCPUs (Intel Xeon).", "r²SCAN single point of a contact's cell in our DFT code, 2 runs (156 to 189 atoms): 254 to 272 s each on 32 vCPUs (Intel Xeon).", "r²SCAN single point of the bulk semiconductor in our DFT code (4 atoms): 3 s on 16 vCPUs (AMD EPYC).", "r²SCAN single points of the bulk references in our DFT code, 6 runs (1 to 4 atoms): 3 to 51 s each on 8 vCPUs (AMD EPYC, Intel Xeon).", "r²SCAN relaxation of a contact's cell in our DFT code (156 atoms): 417 s on 16 vCPUs (Intel Xeon)."]}